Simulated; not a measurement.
{"fragment": "CH3CH2CHCH2", "formula": "C4H8", "face": "Rh(111)", "about": "Part of a network of reactions for the thermal atomic layer deposition of Rh on itself. The slab was cut from the crystal at rev-vdW-DF2's lattice (a = 3.811 Å), and is 6.6 Å thick, with its lowest 50% of atoms held. In rev-vdW-DF2's tests of this slab with Cl, CO and an adatom, a finer k-mesh than the energies' moved an energy of adsorption by up to 0.01 eV (0.6%), a wider cell (where the site was the same) by 0.04 eV (2.1%), and more held layers by 0.06 eV (3.0%), where the percentages are of those energies' mean size. The clean slab has no moment in rev-vdW-DF2, but r²SCAN+rVV10 has a magnetic state that is 3 meV an atom lower, which isn't used.", "method": "Plane-wave PAW DFT. rev-vdW-DF2 made the structures and vibrations, from starts that learned potentials proposed, and r²SCAN+rVV10, optB88-vdW and RPBE are single points on those structures. optB88-vdW is close kin to rev-vdW-DF2, so their agreement shows little, and RPBE has no dispersion, so it binds large fragments too weakly. A star marks what is adsorbed. Each fragment is alone in its cell on a clean face, where a film that grows is crowded and rough. Energies are electronic, with no zero-point energy unless they say so. The slab is Rh64, with its lowest 32 atoms held, in a cell of 1.01 nm² by 25 Å, with a dipole correction. Its k-mesh is 2×2 shifted for structures and 3×3 shifted for energies, which are extrapolated from a Gaussian smearing of 0.2 eV. Each energy had a search for lower electronic states. rev-vdW-DF2's also tested for a magnet, and the other methods have spin only where it found one. Free molecules and solids were relaxed in rev-vdW-DF2 too, in cells and meshes of their own, and each method has one cutoff for them and the slab. Atoms count as bonded within 1.22 times the sum of their covalent radii plus 0.1 Å, and hollows of different stacking aren't told apart. Wavenumbers are with the slab held still, so by the reduced mass the stretch of a bond to one of its atoms is too low, by up to about half where that atom is much the lighter.", "search": "The learned potential PET-MAD relaxed 112 starts, which were made by docking it at random sites. It then tried 64 changes to the lowest. Another learned potential relaxed 144 more starts. DFT relaxed 5 of the proposed structures.", "known_errors": ["Against 9 binding energies of H, O and small molecules on Ru, Rh and Ir, derived from measurements, the mean absolute error was 0.33 eV (29% of the mean size) in rev-vdW-DF2, 0.49 (43%) in r²SCAN+rVV10, 0.33 (29%) in optB88-vdW and 0.29 (25%) in RPBE. In rev-vdW-DF2, all of them were too strong. RPBE's error is mostly that of NH₃ and two alkanes, which it binds too weakly or not at all. In rev-vdW-DF2, 7 differences between them of over 0.2 eV (0.61 on average) were 25% off, and 100% had the right sign. So rev-vdW-DF2 missed our pass mark (0.2 eV and 25%, with differences under 50% off and 85% right in sign). Trends between faces are barely tested. No measured case had a halogen, a precursor or a large ligand, or was on Mo or a compound.", "A random 75 early fragments were searched again, about three times as hard and from another seed. In rev-vdW-DF2 that found a state over 0.1 eV lower (3% of a mean formation energy) in 6 of them, by at most 0.8 eV. The larger ones among them had had about 50 to 65 starts on PET-MAD, where later ones have 112."], "adsorption_energy_eV": {"reaction": "CH3CH2CHCH2(g) → CH3CH2CHCH2*", "rev-vdW-DF2": -1.36, "r²SCAN+rVV10": -1.69, "optB88-vdW": -1.29, "RPBE": -0.07, "range": "1.62 eV, 147% of their mean size (0.40 eV without RPBE)", "signs": "agree"}, "formation_energy_eV": {"reaction": "4 CH4(g) → CH3CH2CHCH2* + 4 H2(g)", "rev-vdW-DF2": 2.11, "r²SCAN+rVV10": 2.2, "optB88-vdW": 2.15, "RPBE": 3.75, "range": "1.64 eV, 64% of their mean size (0.09 eV without RPBE)", "signs": "agree"}, "desorption": {"about": "Whole, by detailed balance with an ideal gas, assuming that every collision sticks with no barrier, on 15 sites a nm². It may react sooner. The adsorbate's atoms vibrate harmonically on a rigid slab, with imaginary modes and those under 50 cm⁻¹ raised to that, which understates the entropy of what is loosely bound.", "°C": [200, 300, 400], "rev-vdW-DF2_zero_point_change_on_adsorbing_eV": -0.05, "free_energy_of_adsorption_at_10_Pa_eV": {"rev-vdW-DF2": [-0.11, 0.16, 0.43], "r²SCAN+rVV10": [-0.44, -0.17, 0.09], "optB88-vdW": [-0.03, 0.24, 0.5]}, "log10_rate_constant_per_s": {"rev-vdW-DF2": [2.9, 5.4, 7.1], "r²SCAN+rVV10": [-0.7, 2.5, 4.6], "optB88-vdW": [3.7, 6.1, 7.7], "range": [4.4, 3.6, 3.1]}, "unbound_at_this_structure_or_too_weakly_bound_for_a_rate_in": ["RPBE"]}, "in_rev-vdW-DF2": {"bonded": "C to 3 Rh; C to 1 Rh", "bonds_to_the_slab_Å": {"C1–Rh(s)": [2.26, 2.38, 2.43], "C4–Rh(s)": [2.12]}, "own_bonds_Å": {"C1–C4": 1.45, "C4–C6": 1.51, "C6–C9": 1.52}, "bader_charge_e": -0.1, "bader_charges_e": {"C1": -0.22, "C4": -0.06, "C6": 0.06, "C9": 0.02}, "work_function_eV": {"clean": 5.43, "with_it": 4.6}, "d_band_centre_of_the_bonded_atoms_when_clean_eV": -1.77, "largest_move_of_a_slab_atom_Å": 0.14, "wavenumbers_cm-1": "41 77 112 133 167 236 270 327 414 460 650 733 836 845 983 992 1019 1033 1124 1143 1221 1253 1288 1350 1355 1383 1400 1425 2674 2753 2766 2831 2884 2966 2988 3018", "poses_and_their_eV_above_it_on_the_structures_mesh": [["C to 3 Rh; C to 1 Rh", 0.0], ["C to 1 Rh (×2)", 0.04], ["C to 1 Rh (×2)", 0.05]], "structure_Å": "C1 0.00 0.00 1.81; H2 0.89 0.62 2.08; H3 -0.94 0.56 2.05; C4 0.04 -1.38 2.25; H5 -0.91 -1.80 2.59; C6 1.24 -1.88 3.02; H7 2.18 -1.54 2.52; H8 1.23 -1.38 4.01; C9 1.27 -3.39 3.22; H10 1.36 -3.93 2.26; H11 2.13 -3.70 3.84; H12 0.34 -3.75 3.70; Rh(s) -1.34 0.85 0.03; Rh(s) 0.05 -1.52 0.14; Rh(s) 1.41 0.86 0.02"}, "run_times": ["a search for a fragment's poses with the learned potential PET-MAD (76 atoms): 699 s on 16 vCPUs (Intel Xeon).", "relaxations with a learned potential, and not DFT (76 atoms): 16 s on one shared H100.", "rev-vdW-DF2 relaxation of a slab, 6 runs (64 to 76 atoms): 27 to 405 s each on 16 vCPUs (AMD EPYC, Intel Xeon).", "rev-vdW-DF2 single point on a slab, with a search for lower electronic states, 4 runs (64 to 76 atoms): 18 to 303 s each on 16 vCPUs (AMD EPYC).", "r²SCAN+rVV10 single point on a slab, with a search for lower electronic states, 2 runs (64 to 76 atoms): 101 to 173 s each on 16 vCPUs (AMD EPYC).", "optB88-vdW single point on a slab, with a search for lower electronic states, 2 runs (64 to 76 atoms): 40 to 55 s each on 16 vCPUs (AMD EPYC).", "RPBE single point on a slab, with a search for lower electronic states, 2 runs (64 to 76 atoms): 29 to 41 s each on 16 vCPUs (AMD EPYC).", "rev-vdW-DF2 force constants of an adsorbate by finite differences in the DFT code, 2 runs (76 atoms): 615 to 647 s each on 16 vCPUs (AMD EPYC)."]}